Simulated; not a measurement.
{"formula": "HgHfS2", "space_group": "P3m1", "property": "orbital make-up of the electronic states", "method": {"name": "r²SCAN+rVV10, with Löwdin's projections of the states", "program": "our DFT code", "known_error": "In our tests on 61 crystals, our DFT code and VASP agreed within 0.05 eV on a centre and 1 point on a share nine times in ten, but another choice of orbitals often changes a share by 10 to 60% of itself, and typically moves a centre by 0.1 eV, or by 0.3 for an early metal's d and 0.7 for a metal's p."}, "notes": ["Our DFT code projects the states on free atoms' orbitals, made orthogonal by Löwdin's method, and our own script averages over energy, so counts and shares are approximate.", "A shell's centre is the mean energy of the middle 80% of its filled states, over all its element's atoms, and its marks are the means around their 10% and 90% points. Its count includes its share of the bonds, so a formally empty shell has one too.", "Energies are from the valence-band top, and states are counted down to −17 eV. A shell may have gaps between its marks, so its centre is a mean and needn't be a level. Weight in a distant band can pull a mark far out, and the centre too.", "The shares of the highest filled and the lowest empty state are means over any states that are degenerate with them. Those within 0.3 eV can differ, since a flatter band nearby can outweigh that state.", "These states are calculated without spin–orbit coupling, which would split Hf 5d and Hg 5d.", "The remaining notes are on the crystal's structure and ground state.", "Another structure of this formula, one from Alexandria in space group P2, lies 9 meV per atom below the crystal."], "caution": "Some of these results are doubtful; see the notes after them.", "structure": {"cell": {"a": 3.593, "c": 9.106}, "sites": [["Hg", "1a", 0, 0, 0], ["Hf", "1b", "1/3", "2/3", 0.4783], ["S", "1a", 0, 0, 0.6383], ["S", "1c", "2/3", "1/3", 0.3181]], "relaxed_in": "r²SCAN+rVV10", "starting_structure": "a calculated one from the Alexandria database"}, "values": {"filled_shells": {"Hg 5d": {"electrons_per_atom": 10.0, "centre_eV": -5.26, "lower_mark_eV": -5.6, "upper_mark_eV": -4.9}, "Hf 5d": {"electrons_per_atom": 2.6, "centre_eV": null, "lower_mark_eV": null, "upper_mark_eV": -2.6}, "S 3p": {"electrons_per_atom": 4.6, "centre_eV": -3.67, "lower_mark_eV": -5.4, "upper_mark_eV": -2.0}}, "shares_within_0.3_eV_of_the_valence_band_top_percent": {"Hf 5d": 4, "S 3p": 3, "Hg 5d": 1, "the rest": 92}, "shares_within_0.3_eV_of_the_conduction_band_bottom_percent": {"Hf 5d": 67, "S 3p": 19, "the rest": 14}, "shares_of_the_highest_filled_state_percent": {"Hf 5d": 3, "S 3p": 2, "the rest": 95}, "shares_of_the_lowest_empty_state_percent": {"Hf 5d": 72, "S 3p": 19, "the rest": 9}}, "ground_state": {"method": "r²SCAN+rVV10", "program": "our DFT code", "energy_above_hull_meV_per_atom": 58, "magnetic_order": "none"}, "notes_on_the_results": {"notes": ["Part of Hf 5d lies far down, among the s bands, which pull its lower mark down to −12.8 eV, and can pull its centre too, which comes out at −4.99 eV, so neither is given as a value.", "The rest of the states lies in shells that aren't named, such as most elements' outer s, or in no orbital, as between the atoms. At the valence-band top it is so large that the named shells are a poor description. Most metals' empty p shells aren't projected on, so their neighbours' counts and shares take in part of that weight.", "The remaining notes are on the crystal's structure and ground state.", "The crystal's strongest bonds, judged by their lengths, formed layers before its relaxation, and now form a three-dimensional network.", "In r²SCAN+rVV10, a gap as narrow as this crystal's is often half the real one, or less."]}, "run_times": {"this_property": ["Our DFT code, r²SCAN+rVV10 single point with density of states (4 atoms, 324 k-points, 1,944-point k-mesh for the density of states): 47 s on 4 vCPUs (Intel Xeon)."]}}